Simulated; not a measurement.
{"formula": "Hf4Zn3Ga", "space_group": "Pmmm", "property": "electric field gradients and quadrupole couplings", "method": {"name": "r²SCAN", "program": "dft", "known_error": "In our tests on 74 crystals, 83 quadrupole couplings of various elements lay typically 10% from the measured ones, and within 25% four times in five, though small ones can be far off."}, "notes": ["The gradients are for atoms at rest. Vzz is the tensor's principal value of largest size. A coupling is the size of eQVzz/h, for the isotope's tabulated quadrupole moment Q (Stone, IAEA, INDC(NDS)-0833, 2021). A site's number counts its element's sites in the structure's order.", "Spin–orbit coupling is left out, which can move the gradients at and beside Hf. In our tests it moved some heavy elements' by next to nothing, and Bi's in Bi₂Se₃ by over half."], "structure": {"cell": {"a": 3.726, "b": 4.366, "c": 8.741}, "sites": [["Hf", "1a", 0, 0, 0], ["Hf", "1c", 0, 0, 0.5], ["Hf", "2r", 0, 0.5, 0.2506], ["Zn", "1f", 0.5, 0.5, 0], ["Zn", "2s", 0.5, 0, 0.2446], ["Ga", "1h", 0.5, 0.5, 0.5]], "relaxed_in": "r²SCAN", "starting_structure": "a calculated one from the Alexandria database"}, "values": {"sites": {"Hf1": {"Vzz_1e21_V_per_m2": 9.42, "asymmetry": 0.07, "isotope": "177Hf", "quadrupole_coupling_size_MHz": 768, "highest_NQR_line_MHz": 164}, "Hf2": {"Vzz_1e21_V_per_m2": 11.4, "asymmetry": 0.5, "isotope": "177Hf", "quadrupole_coupling_size_MHz": 925, "highest_NQR_line_MHz": 193}, "Hf3": {"Vzz_1e21_V_per_m2": 10.3, "asymmetry": 0.27, "isotope": "177Hf", "quadrupole_coupling_size_MHz": 838, "highest_NQR_line_MHz": 178}, "Zn1": {"Vzz_1e21_V_per_m2": -1.7, "asymmetry": 0.04, "isotope": "67Zn", "quadrupole_coupling_size_MHz": 5.01, "highest_NQR_line_MHz": 1.5}, "Zn2": {"Vzz_1e21_V_per_m2": -2.81, "asymmetry": 0.13, "isotope": "67Zn", "quadrupole_coupling_size_MHz": 8.3, "highest_NQR_line_MHz": 2.48}, "Ga": {"Vzz_1e21_V_per_m2": -4.13, "asymmetry": 0.05, "Vzz_axis": "along a", "isotope": "69Ga", "quadrupole_coupling_size_MHz": 17.1, "highest_NQR_line_MHz": 8.54}}}, "ground_state": {"method": "r²SCAN", "program": "dft", "energy_above_hull_meV_per_atom": 72, "magnetic_order": "none"}, "notes_on_the_results": {"notes": ["By Löwdin's projections, Ga's p orbital along the axis of Vzz holds 0.90 electrons, and the two across it 0.95 each on average. These counts move charge from anions to cations, so they compare only between sites with like neighbours, and to about 0.03 electron. In our tests an imbalance of under 0.2 electron followed the gradient poorly.", "At Hf1, Hf2, Hf3, Zn1 and Zn2, a coarser mesh of k-points may change the gradient by up to a quarter, or by 0.04 × 10²¹ V/m² where it is small."]}, "run_times": {"this_property": ["r²SCAN single point with electric field gradients, 2 runs (8 atoms): 11 s (1,296 k-points) and 25 s (2,744 k-points) on 16 vCPUs (AMD EPYC).", "r²SCAN single point (8 atoms, 576 k-points): 30 s on 4 vCPUs (AMD EPYC).", "Together these used 12 vCPU-minutes."]}}